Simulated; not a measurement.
{"material": "amorphous B₃₅Si₃₃Al₃₂ oxynitride with 38% N", "family": "silicate glasses and oxynitrides", "design": {"base": "Si", "second": "Al", "second_percent": 32, "third": "B", "third_percent": 35, "fourth": null, "fourth_percent": 0, "nitrogen": 38}, "nominal_atomic_percent": {"Al": 13.34, "B": 14.59, "N": 22.16, "O": 36.16, "Si": 13.75}, "method": "One cell of this glass, which learned potentials quenched from the melt and DFT then relaxed. One cell's values scatter about the glass's. Springs kept the hot anions from pairing. So fast a quench leaves more disorder than a real glass has, and the composition may really crystallise or unmix. VASP then calculated the cells in r²SCAN+rVV10 at one k-point, without spin. A cell counts as relaxed if no force is over 0.15 eV/Å. A learned potential proposes how the ions follow a strain or a field, and directions in which it slides are pinned. That can leave one cell's modulus a fifth too high. The moduli are Voigt's averages, an upper bound. Neighbours are counted within 1.32 times the cation's usual distance to its three nearest anions, and their means are over the cations. The mean bond length averages each kind of bond's median. The formation energy is from the elements' crystals and molecules, whose runs had their own cutoff and k-meshes, with no correction. The electrons' responses are plain r²SCAN's. The spectrum is of independent electrons on a finer mesh, with the empty bands raised by HSE06's shift. Tauc's line is fitted where α is 30,000 to 200,000 per cm, and no gap is given where it ends well below the cells' lowest transitions. The index is at 633 nm, from ε∞ in a finite field, with that spectrum's dispersion.", "check_against_measurements": {"summary": "Against measurements on dense films and bulk glasses of oxides and oxynitrides, this method's mean error, and its root-mean-square error in a change, were: density 1% low and 5% (45 cases); Young's modulus 18% low and 21% (29 cases); index 1% high and 3% (34 cases); dielectric constant κ 3% low and 37% (76 cases); Tauc gap 13% low and 23% (31 cases, and 1 with no value). Over amorphous materials of all sorts, they were 1% high and 2% for 50 bond lengths, and 1% high and 13% for 53 coordination numbers. No formation energy or thermal conductivity was compared.", "properties": {"density": {"bar": "met", "least_change_taken_as_resolved": "12%"}, "Young's modulus": {"bar": "missed, with an error in a change of 21% (23% among films), against a bar of 11% and 64% for predicting no change", "least_change_taken_as_resolved": "26%"}, "refractive index": {"bar": "missed, with an error in a change of 4.1% among films, against a bar of 3.5% and 19% for predicting no change", "least_change_taken_as_resolved": "7%"}, "dielectric constant κ": {"bar": "missed, with an error in a change of 37% (45% among films), against a bar of 15% and 90% for predicting no change", "least_change_taken_as_resolved": "57%"}, "Tauc gap": {"bar": "missed, with an error in a change of 23%, against a bar of 9% and 39% for predicting no change", "least_change_taken_as_resolved": "26%"}, "mean bond length": {"bar": "missed, with an error in a change of 2.7% among films, against a bar of 2% and 22% for predicting no change", "least_change_taken_as_resolved": "4%"}, "mean coordination number": {"bar": "missed, with an error in a change of 13% (15% among films), against a bar of 10% and 69% for predicting no change", "least_change_taken_as_resolved": "17%"}}}, "caution": "Some of these results are doubtful; see the notes after them.", "atoms_in_the_cell": {"Al": 13, "B": 15, "N": 22, "O": 37, "Si": 14}, "density_g_per_cm3": 2.548, "youngs_modulus_gpa": 113.973, "mean_coordination": 3.81, "mean_bond_length_angstrom": 1.663, "formation_energy_ev_per_atom": -2.142, "static_dielectric_constant": 5.901, "refractive_index": 1.701, "tauc_gap_ev": 5.349, "bulk_modulus_gpa": 94.187, "shear_modulus_gpa": 43.892, "electronic_dielectric_constant": 2.84, "hse06_gap_between_levels_at_gamma_ev": 4.919, "failures": [], "structure_from_the_learned_potential": {"cubic_cell_side_angstrom": 10.57, "positions_angstrom": {"Al": [[4.13, 4.136, 1.883], [0.516, 10.415, 4.916], [0.754, 6.187, 8.497], [10.456, 4.053, 3.593], [4.856, 6.474, 4.404], [7.153, 0.145, 8.951], [1.422, 2.207, 1.414], [9.524, 8.685, 7.28], [8.768, 8.303, 4.77], [1.881, 2.539, 6.348], [1.608, 0.249, 10.172], [0.164, 3.126, 9.099], [3.003, 6.986, 2.75]], "B": [[8.357, 2.519, 10.198], [6.03, 10.083, 0.974], [3.432, 2.639, 10.25], [4.178, 4.582, 8.84], [1.771, 0.502, 7.387], [7.341, 8.67, 7.545], [2.242, 4.91, 4.916], [5.178, 8.299, 6.605], [5.044, 9.219, 2.975], [3.556, 1.86, 8.574], [7.56, 1.525, 1.893], [7.021, 6.865, 6.266], [6.723, 3.648, 0.926], [0.761, 9.058, 8.986], [3.256, 6.801, 8.985]], "N": [[4.573, 2.895, 3.166], [7.987, 7.915, 6.421], [2.829, 1.485, 7.479], [2.795, 3.337, 0.73], [5.714, 7.255, 5.783], [5.22, 1.944, 5.393], [0.829, 4.946, 4.952], [4.972, 10.445, 3.715], [1.878, 8.201, 2.051], [1.338, 10.202, 8.362], [4.052, 3.143, 9.066], [3.566, 5.535, 9.705], [0.772, 9.176, 10.389], [5.936, 8.433, 7.891], [2.213, 10.052, 4.233], [2.89, 3.712, 5.407], [9.255, 3.558, 5.032], [5.713, 4.498, 0.847], [7.284, 1.822, 3.408], [4.221, 8.191, 3.636], [8.231, 9.481, 8.248], [7.7, 2.764, 0.962]], "O": [[2.796, 5.504, 1.718], [4.866, 5.152, 7.791], [7.606, 6.266, 1.803], [5.98, 7.098, 10.534], [1.147, 4.537, 9.462], [9.611, 0.941, 4.332], [0.458, 3.215, 7.236], [6.519, 3.268, 7.276], [3.835, 8.011, 9.388], [8.113, 9.434, 3.628], [1.227, 6.529, 10.526], [8.121, 1.346, 9.629], [1.95, 0.442, 1.519], [0.061, 9.869, 3.013], [3.061, 5.941, 4.315], [1.039, 0.895, 6.212], [7.762, 1.392, 6.049], [0.705, 2.727, 2.838], [5.932, 0.803, 7.886], [2.351, 6.752, 8.001], [8.752, 0.719, 1.724], [9.031, 6.862, 3.917], [10.143, 9.114, 5.664], [6.342, 0.738, 1.402], [6.027, 9.736, 10.161], [4.174, 9.177, 6.216], [10.156, 5.56, 7.31], [3.325, 1.233, 9.903], [0.139, 7.954, 8.339], [5.1, 6.096, 2.608], [9.829, 7.528, 1.417], [5.587, 9.041, 1.738], [7.311, 5.61, 6.676], [5.352, 4.696, 5.203], [9.917, 5.033, 2.276], [0.755, 1.865, 10.28], [9.137, 3.459, 9.632]], "Si": [[5.431, 8.24, 9.51], [9.12, 10.518, 3.056], [4.409, 3.317, 4.807], [3.774, 9.552, 4.66], [6.123, 6.128, 1.271], [6.309, 1.769, 6.683], [0.738, 7.848, 0.835], [5.592, 1.507, 3.726], [9.123, 6.413, 2.377], [8.435, 2.097, 4.741], [10.306, 4.408, 6.169], [6.007, 4.676, 6.765], [1.685, 9.781, 2.627], [2.229, 5.083, 0.133]]}}, "structure_relaxed_by_dft": {"cubic_cell_side_angstrom": 10.559, "positions_angstrom": {"Al": [[4.12, 4.134, 1.874], [0.51, 10.42, 4.91], [0.743, 6.192, 8.5], [10.442, 4.045, 3.604], [4.845, 6.461, 4.398], [7.151, 0.141, 8.948], [1.417, 2.209, 1.41], [9.52, 8.673, 7.264], [8.77, 8.296, 4.761], [1.881, 2.528, 6.354], [1.614, 0.254, 10.163], [0.153, 3.128, 9.093], [3.001, 6.971, 2.749]], "B": [[8.34, 2.522, 10.179], [6.023, 10.077, 0.976], [3.432, 2.627, 10.237], [4.185, 4.574, 8.831], [1.795, 0.493, 7.381], [7.344, 8.656, 7.541], [2.234, 4.908, 4.929], [5.174, 8.288, 6.593], [5.047, 9.207, 2.983], [3.587, 1.844, 8.558], [7.553, 1.539, 1.891], [7.024, 6.86, 6.238], [6.71, 3.653, 0.912], [0.755, 9.059, 8.986], [3.25, 6.794, 8.964]], "N": [[4.565, 2.894, 3.164], [7.987, 7.913, 6.405], [2.862, 1.469, 7.454], [2.792, 3.335, 0.719], [5.72, 7.259, 5.756], [5.219, 1.947, 5.391], [0.823, 4.946, 4.963], [4.98, 10.434, 3.728], [1.885, 8.198, 2.049], [1.364, 10.186, 8.362], [4.068, 3.129, 9.061], [3.561, 5.528, 9.684], [0.751, 9.186, 10.389], [5.934, 8.412, 7.878], [2.212, 10.065, 4.228], [2.887, 3.713, 5.425], [9.24, 3.55, 5.044], [5.695, 4.498, 0.826], [7.28, 1.824, 3.407], [4.208, 8.191, 3.641], [8.232, 9.465, 8.25], [7.685, 2.767, 0.955]], "O": [[2.771, 5.492, 1.721], [4.873, 5.144, 7.776], [7.589, 6.255, 1.801], [5.971, 7.09, 10.514], [1.13, 4.534, 9.472], [9.6, 0.945, 4.322], [0.465, 3.211, 7.245], [6.521, 3.259, 7.273], [3.823, 8.012, 9.378], [8.111, 9.419, 3.616], [1.23, 6.539, 10.508], [8.119, 1.342, 9.614], [1.961, 0.451, 1.512], [0.067, 9.871, 3.001], [3.058, 5.932, 4.312], [1.035, 0.896, 6.214], [7.748, 1.365, 6.042], [0.715, 2.728, 2.846], [5.919, 0.796, 7.893], [2.344, 6.736, 7.98], [8.741, 0.721, 1.709], [9.003, 6.84, 3.92], [10.146, 9.101, 5.65], [6.321, 0.747, 1.402], [6.025, 9.726, 10.15], [4.155, 9.161, 6.216], [10.134, 5.551, 7.322], [3.329, 1.214, 9.892], [0.129, 7.944, 8.344], [5.068, 6.095, 2.591], [9.821, 7.512, 1.43], [5.589, 9.03, 1.74], [7.314, 5.603, 6.65], [5.351, 4.692, 5.19], [9.894, 5.013, 2.278], [0.751, 1.867, 10.267], [9.111, 3.471, 9.609]], "Si": [[5.423, 8.237, 9.493], [9.113, 10.511, 3.042], [4.396, 3.312, 4.808], [3.767, 9.556, 4.663], [6.106, 6.119, 1.264], [6.301, 1.759, 6.684], [0.734, 7.854, 0.836], [5.585, 1.511, 3.722], [9.104, 6.396, 2.377], [8.42, 2.096, 4.744], [10.29, 4.403, 6.177], [6.013, 4.667, 6.752], [1.694, 9.78, 2.624], [2.226, 5.085, 0.128]]}}, "notes_on_the_results": {"known_limit": "Over the 6 cells of amorphous B₃₅Si₃₃Al₃₂ oxynitride with 38% N, 7 of the 90 B atoms have only two neighbours. The learned potential's fast quench often leaves such atoms, so boron's coordination here, and the properties that depend on it, needn't be a real glass's."}, "run_times": ["melt and quench on the learned potential PET-MAD-S 1.6 (with VASP's single points, to correct its pressure), 6 runs (101 to 103 atoms): 6,675 to 7,029 s each on 4 vCPUs (AMD EPYC).", "r²SCAN+rVV10 relaxation in VASP, 6 runs (101 to 103 atoms): 167 to 376 s each on 16 vCPUs (AMD EPYC, Intel Xeon).", "r²SCAN response to a field in VASP, 4 runs (101 to 103 atoms): 424 to 945 s each on 16 vCPUs (AMD EPYC, Intel Xeon).", "r²SCAN+rVV10 force constants in VASP, 4 runs (101 to 103 atoms): 546 to 2,680 s each on 16 vCPUs (AMD EPYC).", "r²SCAN+rVV10 elastic constants in VASP, 6 runs (101 to 103 atoms): 547 to 802 s each on 16 vCPUs (AMD EPYC, Intel Xeon).", "HSE06 levels in VASP, 4 runs (101 to 103 atoms): 81 to 125 s each on 16 vCPUs (AMD EPYC).", "r²SCAN optical spectrum in VASP, 4 runs (101 to 103 atoms): 301 to 633 s each on 16 vCPUs (AMD EPYC, Intel Xeon)."]}